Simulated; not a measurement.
{"formula": "Ca2Ga", "space_group": "Pnma", "property": "optical response and colour of a metal", "method": {"name": "r²SCAN", "program": "dft", "known_error": "In our tests on 21 metals, its reflectance near 633 nm missed the measured one by 4 percentage points in the median, but by 19 to 28 in copper, TiN and AuAl₂, and in an earlier test by 38 in VN."}, "notes": ["The spectrum is that of independent particles, without local fields or spin–orbit coupling. The free electrons' damping isn't calculated, but taken as 0.1 eV. The transitions between bands are smeared by 0.1 eV, and their lifetimes, which would smooth peaks and dips, are left out.", "A reflectance is a flat surface's at normal incidence, and the colour is that of its mirror reflection in daylight. They and ε are means over polarisations. The film is free-standing and has that mean ε, and the sunlight is AM1.5G. The sphere is far smaller than the wavelength, and a value for a range is a mean over photon energy.", "The lowest plasmon is taken as the first energy at which ε₁ rises through zero with an ε₂ under 2, or under 5 if that zero is sharp. The strongest peak of energy loss can lie far higher. Over 8 eV ε₁ often grazes zero, so the plasmon can be many eV wide, and another zero could have counted. Its energy hasn't been tested against measurement."], "values": {"unscreened_plasma_energy_of_free_electrons_eV": 1.9, "least_unscreened_plasma_energy_over_polarisations_eV": 1.51, "polarisation_of_plasmon_and_onset": "along b", "lowest_plasmon_eV": 11.05, "interband_onset_eV": null, "reflectance_percent": {"450 nm": 60, "550 nm": 57, "633 nm": 54, "650 nm": 55}, "permittivity_at_633_nm": {"ε1": -3.6, "ε2": 16}, "interband_ε2": {"0.5 eV": 46, "0.75 eV": 30, "1 eV": 21, "1.25 eV": 18, "1.5 eV": 24, "2 eV": 15, "3 eV": 5.4, "5 eV": 3.3}, "plasmonic_quality_−ε1/ε2_at_633_nm": 0.22, "colour_CIELAB": {"L*": 80, "a*": -2, "b*": -2, "C*": 3}, "sunlight_absorbed_by_an_opaque_piece_percent": 45, "daylight_through_a_10_nm_film_percent": 29, "width_of_hyperbolic_range_eV": 0.0, "absorption_of_a_small_sphere_in_water_um2_per_um3": {"400 to 700 nm": 27, "700 to 1350 nm": 6.3}, "mean_interband_ε2_from_800_to_2500_nm": 26}, "structure": {"cell": {"a": 7.174, "b": 5.118, "c": 9.506}, "sites": [["Ca", "4c", 0.0279, 0.25, 0.1878], ["Ca", "4c", 0.1623, 0.25, 0.5699], ["Ga", "4c", 0.2337, 0.25, 0.8894]], "relaxed_in": "r²SCAN", "starting_structure": "a calculated one from the Alexandria database"}, "ground_state": {"method": "r²SCAN", "program": "dft", "energy_above_hull_meV_per_atom": 21, "magnetic_order": "none"}, "notes_on_the_results": {"notes": ["The free electrons' plasma energy is 1.90 eV (1.9 along a, 2.2 along b and 1.5 along c). The plasmon is given for light polarised along b, where the crystal conducts best. That polarisation's ε₁ first rises through zero at 1.09 eV, but with an ε₂ of 16 that is too damped to count as a plasmon. The lowest zero that is sharp, or has little loss, is the plasmon at 11.05 eV.", "Up to 8 eV, the mean ε₂ of the transitions between bands has local peaks of 24 at 1.5 eV and 4.5 at 5.8 eV. For light polarised along b, the ε₂ of the transitions between bands is already over 1 at 0.3 eV, the lowest energy that is looked at, so no onset is given. A clear window, in which it stays under 1 just above the plasmon, is looked for only where the plasmon lies under 5 eV.", "At 633 nm, by axis, ε is −3.0 + 17i along a, 1.0 + 13i along b and −8.7 + 17i along c. Depending on the polarisation, it reflects 55% along a, 46% along b and 63% along c, a contrast of 18 points by the unrounded values.", "Between 0.5 and 5 eV, a small sphere of it in water absorbs with its most prominent peak at 4.76 eV, where its cross-section for each volume is 105 μm² per μm³ and ε is −1.6 + 2.8i for the polarisation that absorbs most. The sphere's plasmon needs ε₁ near −3.5 and a small ε₂.", "From 1.51 eV to 2.16 eV, ε₁ is negative for one polarisation and positive for another, and that is the widest of several such stretches. But to count as hyperbolic it has to be larger in size than ε₂ in both, and no such range is 0.05 eV wide. Within that stretch it comes nearest at 1.68 eV, where ε is −3.5 + 22i along a, 1.4 + 15i along b and −2.9 + 31i along c."]}, "run_times": {"this_property": ["r²SCAN single point with independent-particle optics (12 atoms, 200 k-points, 100-point k-mesh for the optics, 203 bands, k·p interpolation between the k-points): 2.1 min on 4 vCPUs (AMD EPYC)."]}}